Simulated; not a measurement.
{"formula": "C9H6Br3N", "space_group": "P-1", "property": "relaxed structure and formation energy", "method": {"name": "r²SCAN+rVV10", "program": "dft", "known_error": "On molecular and organic crystals with hydrogen in our tests, none with a Hubbard U, it put 14 formation energies 0.1 eV per atom below their measured enthalpies, and made volumes 5% too small, on average. Its competing phases and elements may have used any of our builds. Put on one zero, their energies agreed within 0.13 meV per atom in nine of ten, but about one magnetic run in fifty ended in another state."}, "notes": ["The hull is built from a list of measured and predicted phases of these elements, in the same method. Most of those were relaxed by a learned potential and then loosely by DFT, which in a few left the potential's cell as it was.", "The formation energy leaves out zero-point energy, which matters with so much hydrogen.", "The cohesive energy is relative to free atoms, and not to free molecules.", "An organic compound can lie far above the hull and still keep, since its bonds change only over high barriers.", "The groups are judged by their atoms' distances, and leave out bonds to metals.", "A label such as C1 counts that element's sites, in the structure's order.", "The formation energy is relative to graphite, H₂ molecules, N₂ molecules and solid Br₂.", "Our list of phases has no other structure of this formula, so none was compared.", "In a crystal of molecules, the gap in r²SCAN+rVV10 was typically 35 to 45% narrower than by G₀W₀ in our tests."], "values": {"formation_energy_eV_per_atom": 0.034, "energy_above_hull_meV_per_atom": 279, "cohesive_energy_eV_per_atom": 4.84, "band_gap_eV": 3.09, "gap_is_direct": false, "least_direct_gap_eV": 3.18, "density_g_per_cm3": 2.53, "volume_Å3_per_atom": 12.7, "magnetic_order": "none", "covalent_groups_of_non_metals_per_formula_unit": {"C9H6Br3N": 1}, "dimensions_of_bonding": 0, "is_polar": false, "nearest_neighbours_Å": {"C–H": 1.08, "C–C": 1.37, "C–N": 1.37, "C–Br": 1.88}, "neighbours": {"C1": "3 H at 1.09 Å and 1 N at 1.44 Å", "C2 and C8": "1 H at 1.08 Å and 2 C at 1.38 to 1.40 Å (C–C–C 117 to 118°)", "C3, C6 and C9": "2 C at 1.37 to 1.42 Å (108 to 121° apart) and 1 Br at 1.88 to 1.90 Å", "C4": "1 N at 1.37 Å and 2 C at 1.39 and 1.42 Å", "C5": "1 H at 1.08 Å, 1 C at 1.37 Å and 1 N at 1.37 Å (C–C–N 109°)", "C7": "3 C (1 at 1.40 and 2 at 1.42 Å)", "H1, H2, H3, H4, H5 and H6": "1 C at 1.08 to 1.09 Å", "N": "3 C (2 at 1.37 and 1 at 1.44 Å)", "Br1, Br2 and Br3": "1 C at 1.88 to 1.90 Å"}, "lowest_mixture_of_other_formulas": [{"formula": "C", "share_of_atoms": 0.474}, {"formula": "NH4Br", "space_group": "P-43m", "share_of_atoms": 0.316, "formation_energy_eV_per_atom": -0.6, "structure_is_from": "the Materials Project"}, {"formula": "HBr", "space_group": "Cmc2_1", "share_of_atoms": 0.21, "formation_energy_eV_per_atom": -0.264, "structure_is_from": "the Materials Project"}], "energy_above_that_mixture_meV_per_atom": 279}, "measured": ["Measured at 120 K: a = 7.603 Å, b = 8.033 Å, c = 9.661 Å, α = 68.06°, β = 66.83° and γ = 73.87° (Parsons et al., Organic & biomolecular chemistry, 2011; COD 7151946). The relaxed volume is 2.9% smaller. In the measured cell, the relaxed fractional coordinates put every atom but H within 0.07 Å of its measured place, and every H within 0.21 Å. A measured place of H is often rough, above all where it was found with X-rays, which hardly see H and put it too near the atom that it is bonded to.", "Measured: volume 13.09 Å³/atom (120 K, diffraction)."], "structure": {"cell": {"a": 7.506, "b": 7.974, "c": 9.621, "alpha": 67.79, "beta": 66.43, "gamma": 73.61}, "sites": [["C", "2i", 0.1298, 0.3469, 0.1271], ["C", "2i", 0.1648, 0.2017, 0.4597], ["C", "2i", 0.1959, 0.1083, 0.604], ["C", "2i", 0.2134, 0.1022, 0.3549], ["C", "2i", 0.2676, 0.0161, 0.1445], ["C", "2i", 0.2719, 0.9201, 0.6431], ["C", "2i", 0.2921, 0.9128, 0.3912], ["C", "2i", 0.3205, 0.8212, 0.5381], ["C", "2i", 0.3241, 0.8633, 0.2548], ["H", "2i", -0.0255, 0.3843, 0.1911], ["H", "2i", 0.1059, 0.3464, 0.4308], ["H", "2i", 0.1471, 0.3572, 0.0066], ["H", "2i", 0.215, 0.4412, 0.1217], ["H", "2i", 0.269, 0.0328, 0.0275], ["H", "2i", 0.381, 0.6768, 0.5689], ["N", "2i", 0.2002, 0.1609, 0.2057], ["Br", "2i", 0.1348, 0.2454, 0.7447], ["Br", "2i", 0.31, 0.7953, 0.8432], ["Br", "2i", 0.4211, 0.6287, 0.23]], "relaxed_in": "r²SCAN+rVV10", "before_relaxation": {"source": "a measured one from the Crystallography Open Database", "space_group": "P-1", "cell": {"a": 7.603, "b": 8.033, "c": 9.661, "alpha": 68.06, "beta": 66.83, "gamma": 73.87}, "sites": [["C", "2i", 0.1388, 0.3463, 0.1226], ["C", "2i", 0.1678, 0.1979, 0.4639], ["C", "2i", 0.1979, 0.1061, 0.6058], ["C", "2i", 0.2154, 0.0999, 0.3577], ["C", "2i", 0.2682, 0.0127, 0.1483], ["C", "2i", 0.2723, 0.9189, 0.6449], ["C", "2i", 0.2911, 0.9126, 0.3947], ["C", "2i", 0.3181, 0.822, 0.5407], ["C", "2i", 0.3215, 0.863, 0.2595], ["H", "2i", 0.0005, 0.3809, 0.1742], ["H", "2i", 0.1165, 0.3236, 0.4384], ["H", "2i", 0.1612, 0.3539, 0.0135], ["H", "2i", 0.2122, 0.4289, 0.123], ["H", "2i", 0.2747, 0.0163, 0.0471], ["H", "2i", 0.367, 0.6958, 0.568], ["N", "2i", 0.2031, 0.158, 0.209], ["Br", "2i", 0.1382, 0.2405, 0.7472], ["Br", "2i", 0.3107, 0.7953, 0.8436], ["Br", "2i", 0.4148, 0.6297, 0.2357]]}}, "notes_on_the_results": {"notes": ["DFT reaches this structure both by itself and after a learned potential has taken the relaxation's first steps. No distortion of lower symmetry was looked for, except any that an order of spins or orbitals brings, so the crystal may be unstable against one.", "The strongest bonds, judged by their lengths, form separate C₉H₆NBr₃ groups, and the shortest contact between those is H–H at 2.46 Å. Between atoms other than H it is C–C at 3.39 Å.", "No moments survive from a start with parallel spins.", "The band gap is indirect, from the zone-boundary point k = (0.5, 0.5, 0.5) to the zone-boundary point k = (0.5, 0.5, 0). The least direct gap lies at a point near k = (0.44, 0.5, 0.32). Here k is in the reciprocal axes of the conventional cell."]}, "run_times": {"relaxation_and_ground_state": ["The learned potential PET-MAD, first guess at the structure, which DFT may not use (38 atoms): 30 s on 4 vCPUs (AMD EPYC).", "r²SCAN+rVV10 single point, 2 runs (38 atoms, 18 k-points, spin-polarised): 5 to 18 s each on 16 vCPUs.", "r²SCAN+rVV10 relaxation, 5 runs (38 atoms): from 15 s (12 k-points, 8 steps) to 39 s (100 k-points, 2 steps) on 16 vCPUs (Intel Xeon), summing to 1.9 min.", "r²SCAN+rVV10 single point with band energies, 2 runs (38 atoms, 3×3×3 k-mesh): 7 s (bands at 45 k-points) and 29 s (bands at 106 k-points) on 16 vCPUs.", "Together these used 49 vCPU-minutes."]}}